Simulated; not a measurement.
{"formula": "AgBiO2", "space_group": "P2_1/m", "property": "electric field gradients and quadrupole couplings", "method": {"name": "r²SCAN+rVV10", "program": "dft", "known_error": "In our tests on 74 crystals, 83 quadrupole couplings of various elements lay typically 10% from the measured ones, and within 25% four times in five, though small ones can be far off."}, "notes": ["The gradients are for atoms at rest. Vzz is the tensor's principal value of largest size. A coupling is the size of eQVzz/h, for the isotope's tabulated quadrupole moment Q (Stone, IAEA, INDC(NDS)-0833, 2021, and for Bi arXiv:2503.19488). A site's number counts its element's sites in the structure's order. The gradients are calculated with harder PAW data than usual, which can change the gradients at elements other than Bi by about a tenth.", "Spin–orbit coupling is left out, which can move the gradients at and beside Bi. In our tests it moved some heavy elements' by next to nothing, and Bi's in Bi₂Se₃ by over half.", "The remaining notes are on the crystal's structure and ground state.", "r²SCAN+rVV10 puts Cu's and Ag's filled d levels too high, so such a compound's gap is typically 0.8 to 1.5 eV too narrow, and can close."], "caution": "Some of these results are doubtful; see the notes after them.", "structure": {"cell": {"a": 6.559, "b": 3.518, "c": 6.711, "beta": 116.16}, "sites": [["Ag", "2e", 0.0282, 0.25, 0.1793], ["Bi", "2e", 0.4337, 0.25, 0.7368], ["O", "2e", 0.3775, 0.25, 0.3051], ["O", "2e", 0.6827, 0.25, 0.0783]], "relaxed_in": "r²SCAN+rVV10", "starting_structure": "a calculated one from the Materials Project"}, "values": {"sites": {"Ag": {"Vzz_1e21_V_per_m2": -22.8, "asymmetry": 0.02}, "Bi": {"Vzz_1e21_V_per_m2": -46.0, "asymmetry": 0.44, "Vzz_axis": "at 22° to its shortest bond (to O)", "isotope": "209Bi", "quadrupole_coupling_size_MHz": 470, "highest_NQR_line_MHz": 77.1}, "O1": {"Vzz_1e21_V_per_m2": -7.7, "asymmetry": 0.3, "isotope": "17O", "quadrupole_coupling_size_MHz": 4.76, "highest_NQR_line_MHz": 1.4}, "O2": {"Vzz_1e21_V_per_m2": 5.99, "asymmetry": 0.96, "isotope": "17O", "quadrupole_coupling_size_MHz": 3.71, "highest_NQR_line_MHz": 0.987}}}, "ground_state": {"method": "r²SCAN+rVV10", "program": "dft", "energy_above_hull_meV_per_atom": 26, "magnetic_order": "none"}, "notes_on_the_results": {"notes": ["By Löwdin's projections, Bi's p orbital along the axis of Vzz holds 0.71 electrons, and the two across it 0.53 each on average. These counts move charge from anions to cations, so they compare only between sites with like neighbours, and to about 0.03 electron. In our tests an imbalance of under 0.2 electron followed the gradient poorly.", "Where the asymmetry is near 1, Vzz's sign and axis say little.", "The remaining notes are on the crystal's structure and ground state.", "Learned potentials relaxed some other structures of this formula and put them higher, and DFT didn't calculate them, so one may still be lower."]}, "run_times": {"this_property": ["r²SCAN+rVV10 single point with electric field gradients (8 atoms, 288 k-points, 800 eV cutoff): 46 s on 4 vCPUs (AMD EPYC).", "r²SCAN+rVV10 single point (8 atoms, 288 k-points): 24 s on 4 vCPUs (AMD EPYC).", "Together these used 4.7 vCPU-minutes."]}}